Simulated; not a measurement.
{"film": "amorphous Ga₂O₃", "defect": "one added H", "series": "Added H atoms in amorphous Ga₂O₃, from site to site", "method": "Plane-wave PAW DFT in our DFT code, at the one k-point (¼, ¼, ¼) and at the film's own fixed lattice. r²SCAN found the structures, with the middle of a smooth cutoff at 330 eV in the searches and then at 540 eV. HSE06, DD-PBE0 and HISS are single points at those structures, at 510 eV. DD-PBE0 has 1/ε∞ = 0.307 of exact exchange, by the film's calculated ε∞, and HISS is a double range-separated hybrid. An even number of electrons was relaxed without spin, and then tested for a lower magnetic state in r²SCAN, but in the hybrids only at saddles with a narrow gap. \"HSE06, relaxed\" is no single point, but has each structure converged again in HSE06. At each charge DFT relaxed starting structures about the site, and for a full shell that stayed there a learned potential proposed more. The lowest form at the site was taken, which needn't be the lowest in the cell. Where hops were searched, it then settled, step by step, into any lower minimum that it reaches with its electrons kept, either over less than 0.2 eV or, if that minimum is no hop away, by a way no higher than its lowest hop. Values are for the settled form unless they say otherwise. H was searched throughout one sphere, of radius 3.5 Å about an O, so its forms lie at different places. At +1 it's a hydroxyl. At −1 it was searched as H⁻ on metal, and separately as a hydroxyl beside two electrons that metals trap within 4.2 Å of the H, and a level takes the lower of those in each method unless it says otherwise. That second search mostly began by drawing two metals together as the O between them made way. It had no learned potential, hops or settling, so how fast its form arises is unknown, and charge 0 wasn't started from it. A hop moves an O or H by over 1.5 Å to another site, or changes what an H is bonded to. It keeps any trapped electrons at every minimum and saddle on its way, and in r²SCAN has a barrier back of at least 0.15 eV. Its barrier is r²SCAN's highest saddle over the start, with no zero-point energy or correction for images. Where it has several, those within 0.1 eV of that one were tested too, and some lower ones, as where its prefactor is large. Its rate adds the waiting time over any of them that lengthens the wait by a quarter or more in some method. An untested one may still be the slowest. A rate is along that one way, and counts no time in any minimum but the start. A hop's end may fall further. A single hop may be undone, so these aren't the activation energies of diffusion. Climbing-image nudged elastic bands (NEBs) ran towards the likeliest neighbouring minima. A saddle was sought at each hump, and any that converged was relaxed down both sides, until saddles, or NEBs with no hump, joined the two ends, or a few rounds had run. The lowest hops found are given, with each sort of end in turn. Rates are from harmonic transition-state theory with quantum modes and no thermal expansion, times Skodje and Truhlar's tunnelling factor for a parabolic barrier. A prefactor is one saddle's rate divided by exp(−barrier/kT), so it includes the zero-point energy, which the barrier leaves out. Every method's rate has r²SCAN's prefactor, in which any other mode within 15 cm⁻¹ of zero counts as 15. The modes are the whole cell's, at the lower cutoff. Structures and charges are r²SCAN's. In, Ga and Zn count as bonded to O within 2.65, 2.35 and 2.5 Å, and to H within 2.45, 2.2 and 2.25. A bond to O is broken or made if it passes that by 0.15 Å on both sides. Coordinates are in Å from the O, the vacant site, the H or the middle of two H.", "film's_making": "The film is modelled by 8 cubic, periodic and stoichiometric cells of 180 atoms, with no surface and no hydrogen of their own. A learned potential cooled each from a melt, at 10 K/ps from 1,900 to 700 K, at no pressure. r²SCAN relaxed the cells to zero pressure, though a cube keeps a shear stress of about 1 GPa, and aged them: it put a vacancy (neutral, and +2) or a proton at each O, or a hydride beside each metal atom, relaxed, undid that and relaxed again, and kept any form that was over 0.04 eV lower with no O–O or metal–metal bond. A wider search can still find lower ones. A sputtered or ALD film isn't made so, and its structure may differ.", "known_errors": "At 34 sites r²SCAN's search was repeated with twice the effort and another seed. Of their 50 lowest barriers, 37 stayed within 0.05 eV. The rest moved by a median of 24%, and three several-fold, mostly as the defect began in another form. At the full cutoff and with opposite finite differences, 12 hops' r²SCAN prefactors moved by 0.08 of a decade (root mean square; 20%), but the harmonic approximation itself wasn't tested. Converged again in cells eight times as large, in r²SCAN at the lower cutoff, 61 barriers moved by 0.10 eV (root mean square; 12% of their mean), and most where the defect rearranges the film widely. Nine more had saddles whose filled level lay over r²SCAN's conduction edge or within 0.3 eV of it, and at least four of those ionised. Even with their electrons kept at the defect, the nine fell by 25% on average (17% in HSE06 at those structures), and two by over 75%. At the same structures, 31 r²SCAN barriers differed in VASP by 0.05 eV (root mean square; 6%). Against the RPA at the same structures, 36 barriers of defects with H were on average 12% lower in r²SCAN, and 7 to 8% in HSE06 and DD-PBE0, while HISS's scattered by 12%. For 24 of bare vacancies, the root mean square difference was 5% in HSE06 and DD-PBE0, 10% in r²SCAN and 14% in HISS. ", "lab_check": "We found no measurement of single hops in a film, or of H⁻'s, so only H⁺'s long-range diffusion was tested. For H⁺ in crystalline In₂O₃, HSE06's diffusivity at 450 °C was 6 times the measured one, within our bar of 30 times, but its activation energy was 44% (0.21 eV) too high, which misses our bar of 25%. In amorphous InGaZnO₄, HSE06's diffusivity (a geometric mean of eight cells) was off from four measured ones by a factor of 12 (from the logarithms' root mean square), within the bar of 30, being about 12 times too low at 100 °C and 19 times too high at 400. Its activation energy was 54% (0.44 eV) over the slope through those four, which misses the bar of 25%, and the other methods' were 46 to 68% over. The search was widened after the first comparison, in which HSE06 had a factor of 14 and 61%. The four are from one study, by way of a later paper's figure, of films rich in H whose ratio we took to be 1:1:1, and don't lie on one line: deuterium's slope up to 200 °C is 0.89 eV, and H's from 300 °C is 1.29. In crystalline ZnO, where we set no bar as measured slopes disagree, HSE06's diffusivity at 300 °C was about 85 times two measured ones, which traps may lower. Models of films' anneals and transistors' drift that were built on like calculations have missed their tests against measurements.", "cell": {"atoms": "Ga72 O108", "side_Å": 12.96, "film's_density_g/cm³": 5.26}, "site": "cell 8, site 121, an O that was chosen at random, apart from its cell's others", "charges": [{"charge": "+1", "start": {"hydrogen_is": "a hydroxyl", "hydrogen": [{"nearest_O_Å": 0.982, "next_O_Å": 1.86, "between_those_O_Å": 2.82, "nearest_O's_metals": "Ga at 1.88 Å (4 O), Ga at 1.96 Å (5 O)", "Bader_charge_e": 0.63}]}, "search": "15 relaxations at neighbouring places, 31 NEBs and 30 saddles", "hops": [{"hop": "the proton moves to another O", "saddles_on_the_way": 3, "at_the_highest": "H turns on its O", "H_moves_Å": [3.2], "film's_change": {"furthest_move": "O by 0.90 Å", "move_over_0.5_Å": "1 O and 1 Ga", "bonds_broken": "1 Ga–O", "bonds_made": "1 Ga–O"}, "saddle": {"its_unstable_mode_moves_most": "H", "hydrogen": [{"nearest_O_Å": 0.994, "next_O_Å": 1.66, "between_those_O_Å": 2.56, "nearest_O's_metals": "Ga at 1.92 Å (4 O), Ga at 1.93 Å (4 O)", "Bader_charge_e": 0.61}], "atoms_within_3.5_Å_of_the_moving_H_xyz": "H 0.00 0.00 0.00; O 0.75 -0.62 -0.21; O -1.15 1.07 -0.54; Ga -0.50 -1.55 -1.36; Ga 2.18 0.62 0.09; Ga -0.40 2.22 0.69; O 1.26 1.67 1.26; O -1.72 -2.26 -0.28; O -1.90 -0.38 2.19; O 0.20 -1.80 2.39; Ga -1.32 -2.29 1.46; O 2.42 1.04 -1.71; O -1.75 -0.95 -2.59; Ga -2.82 1.30 -1.17; Ga 1.96 -0.45 -2.79; O 0.63 -1.90 -2.80", "imaginary_wavenumber_cm⁻¹": 190}, "end": {"hydrogen_is": "a hydroxyl", "hydrogen": [{"nearest_O_Å": 0.995, "next_O_Å": 1.65, "between_those_O_Å": 2.58, "nearest_O's_metals": "Ga at 1.85 Å (4 O), Ga at 1.91 Å (4 O)", "Bader_charge_e": 0.64}]}, "end_over_the_start_eV": {"r²SCAN": 0.96, "HSE06": 0.93, "DD-PBE0": 0.91, "HISS": 0.93, "HSE06, relaxed": 0.93}, "barrier_eV": {"r²SCAN": 1.12, "HSE06": 1.1, "DD-PBE0": 1.09, "HISS": 1.09, "HSE06, relaxed": 1.1}, "barrier's_range_across_methods": {"eV": 0.03, "percent_of_their_mean": 3}, "zero-point_change_eV": 0.0, "rates": {"100 °C": {"prefactor_THz": 6.0, "log10_of_the_rate_per_second": {"r²SCAN": -2.3, "HSE06": -2.1, "DD-PBE0": -2.0, "HISS": -2.0, "HSE06, relaxed": -2.1}, "range_in_decades": 0.4, "H's_rate_over_D's": 1.2}, "250 °C": {"prefactor_THz": 6.4, "log10_of_the_rate_per_second": {"r²SCAN": 2.0, "HSE06": 2.2, "DD-PBE0": 2.3, "HISS": 2.3, "HSE06, relaxed": 2.2}, "range_in_decades": 0.3, "H's_rate_over_D's": 1.2}, "400 °C": {"prefactor_THz": 6.6, "log10_of_the_rate_per_second": {"r²SCAN": 4.4, "HSE06": 4.6, "DD-PBE0": 4.6, "HISS": 4.6, "HSE06, relaxed": 4.6}, "range_in_decades": 0.2, "H's_rate_over_D's": 1.2}}}, {"hop": "the proton moves to another O", "saddles_on_the_way": 4, "H_moves_Å": [4.2], "film's_change": {"furthest_move": "O by 0.94 Å", "move_over_0.5_Å": "3 O and 1 Ga", "bonds_made": "3 Ga–O"}, "saddle": {"its_unstable_mode_moves_most": "H", "hydrogen": [{"nearest_O_Å": 1.202, "next_O_Å": 1.26, "between_those_O_Å": 2.37, "nearest_O's_metals": "Ga at 1.88 Å (5 O), Ga at 1.97 Å (5 O), Ga at 2.08 Å (6 O)", "Bader_charge_e": 0.6}], "atoms_within_3.5_Å_of_the_moving_H_xyz": "H 0.00 0.00 0.00; O 0.36 -0.47 1.04; O -0.11 -0.12 -1.25; Ga 1.57 -1.22 -0.48; Ga -1.18 -1.53 1.08; O 2.44 0.44 0.12; O 0.12 -2.54 -0.58; Ga -0.14 1.36 -2.25; Ga 1.69 0.67 1.97; O -1.97 0.12 1.83; O -2.32 -1.54 -0.39; Ga -1.13 -1.86 -1.86; O 1.36 2.35 -1.72; O 1.43 2.55 1.37; O -1.16 2.68 -1.44; Ga 2.35 2.31 -0.23; Ga -1.01 1.24 2.99", "imaginary_wavenumber_cm⁻¹": 973}, "end": {"hydrogen_is": "a hydroxyl", "hydrogen": [{"nearest_O_Å": 0.974, "next_O_Å": 2.35, "between_those_O_Å": 3.26, "nearest_O's_metals": "Ga at 1.84 Å (4 O), Ga at 2.25 Å (6 O), Ga at 2.28 Å (6 O)", "Bader_charge_e": 0.59}]}, "end_over_the_start_eV": {"r²SCAN": 0.84, "HSE06": 0.85, "DD-PBE0": 0.85, "HISS": 0.92}, "barrier_eV": {"r²SCAN": 1.42, "HSE06": 1.47, "DD-PBE0": 1.5, "HISS": 1.63, "HSE06, relaxed": 1.47}, "barrier's_range_across_methods": {"eV": 0.21, "percent_of_their_mean": 14}, "zero-point_change_eV": -0.1, "rates": {"100 °C": {"prefactor_THz": 310.0, "log10_of_the_rate_per_second": {"r²SCAN": -4.8, "HSE06": -5.3, "DD-PBE0": -5.7, "HISS": -7.5, "HSE06, relaxed": -5.3}, "range_in_decades": 2.8, "H's_rate_over_D's": 4.4}, "250 °C": {"prefactor_THz": 95.0, "log10_of_the_rate_per_second": {"r²SCAN": 0.3, "HSE06": -0.2, "DD-PBE0": -0.4, "HISS": -1.7, "HSE06, relaxed": -0.1}, "range_in_decades": 2.0, "H's_rate_over_D's": 2.8}, "400 °C": {"prefactor_THz": 53.0, "log10_of_the_rate_per_second": {"r²SCAN": 3.1, "HSE06": 2.7, "DD-PBE0": 2.5, "HISS": 1.5, "HSE06, relaxed": 2.8}, "range_in_decades": 1.5, "H's_rate_over_D's": 2.3}}, "notes": ["At the end, relaxing in HSE06 led to another structure, with a move of 0.6 Å, so that has no value."]}, {"hop": "the proton moves to another O", "saddles_on_the_way": 1, "H_moves_Å": [2.98], "film's_change": {"furthest_move": "O by 0.81 Å", "move_over_0.5_Å": "1 O", "bonds_broken": "1 Ga–O", "bonds_made": "2 Ga–O"}, "saddle": {"its_unstable_mode_moves_most": "H", "hydrogen": [{"nearest_O_Å": 1.221, "next_O_Å": 1.23, "between_those_O_Å": 2.43, "nearest_O's_metals": "Ga at 1.96 Å (5 O), Ga at 1.97 Å (5 O), Ga at 2.02 Å (6 O)", "Bader_charge_e": 0.6}], "atoms_within_3.5_Å_of_the_moving_H_xyz": "H 0.00 0.00 0.00; O -0.12 -0.41 -1.14; O 0.01 0.66 1.03; Ga -1.77 0.86 0.65; Ga 1.25 1.00 -1.33; O 2.13 -0.47 -0.34; Ga 0.97 -1.99 -0.77; O -0.33 1.90 -2.03; Ga 1.27 1.96 1.56; O -2.58 0.67 -0.99; Ga -1.44 0.36 -2.47; O 1.70 2.47 -0.20; O -0.50 -2.96 -0.11; O -2.83 -0.44 1.33; O 0.66 -2.21 2.17", "imaginary_wavenumber_cm⁻¹": 994}, "end": {"hydrogen_is": "a hydroxyl", "hydrogen": [{"nearest_O_Å": 0.974, "next_O_Å": 2.07, "between_those_O_Å": 2.62, "nearest_O's_metals": "Ga at 2.01 Å (6 O), Ga at 2.04 Å (5 O), Ga at 2.20 Å (6 O)", "Bader_charge_e": 0.6}]}, "end_over_the_start_eV": {"r²SCAN": 0.67, "HSE06": 0.63, "DD-PBE0": 0.59, "HISS": 0.57, "HSE06, relaxed": 0.63}, "barrier_eV": {"r²SCAN": 1.43, "HSE06": 1.44, "DD-PBE0": 1.45, "HISS": 1.5, "HSE06, relaxed": 1.43}, "barrier's_range_across_methods": {"eV": 0.07, "percent_of_their_mean": 5}, "zero-point_change_eV": -0.1, "rates": {"100 °C": {"prefactor_THz": 450.0, "log10_of_the_rate_per_second": {"r²SCAN": -4.6, "HSE06": -4.7, "DD-PBE0": -4.9, "HISS": -5.6, "HSE06, relaxed": -4.7}, "range_in_decades": 1.0, "H's_rate_over_D's": 4.6}, "250 °C": {"prefactor_THz": 140.0, "log10_of_the_rate_per_second": {"r²SCAN": 0.4, "HSE06": 0.3, "DD-PBE0": 0.2, "HISS": -0.3, "HSE06, relaxed": 0.4}, "range_in_decades": 0.7, "H's_rate_over_D's": 2.9}, "400 °C": {"prefactor_THz": 82.0, "log10_of_the_rate_per_second": {"r²SCAN": 3.2, "HSE06": 3.2, "DD-PBE0": 3.1, "HISS": 2.7, "HSE06, relaxed": 3.2}, "range_in_decades": 0.5, "H's_rate_over_D's": 2.3}}}]}, {"charge": "−1", "start": {"hydrogen_is": "H on metal", "hydrogen": [{"nearest_O_Å": 2.381, "its_metals": "Ga at 1.63 Å (4 O), Ga at 1.78 Å (4 O)", "Bader_charge_e": -0.48}]}, "search": "22 relaxations at neighbouring places, 19 NEBs and 19 saddles", "ionising": "It can give electrons to the conduction band, as it becomes a hydroxyl. In r²SCAN the lowest such way found has its top 1.57 eV over the start. That is only an upper bound, and has no rate, since the band lies well over its true edge at this k-point.", "hops": [{"hop": "H moves among the metals", "saddles_on_the_way": 1, "H_moves_Å": [3.12], "film's_change": {"furthest_move": "O by 1.74 Å", "move_over_0.5_Å": "8 O and 2 Ga", "bonds_broken": "4 Ga–O", "bonds_made": "3 Ga–O"}, "saddle": {"its_unstable_mode_moves_most": "H", "hydrogen": [{"nearest_O_Å": 2.24, "its_metals": "Ga at 1.58 Å (4 O), Ga at 2.02 Å (4 O)", "Bader_charge_e": -0.44}], "atoms_within_3.5_Å_of_the_moving_H_xyz": "H 0.00 0.00 0.00; Ga -1.47 0.33 0.50; Ga -0.07 -0.90 -1.80; O -1.74 -0.35 -1.36; O 1.21 -1.79 -0.73; O -0.27 1.89 1.32; O 2.13 1.10 0.24; Ga 2.38 -0.66 0.10; O -0.12 -1.74 1.82; O 1.09 0.11 -2.82; Ga 0.55 -2.92 0.68; Ga 1.47 1.90 1.93; Ga 1.56 2.60 -0.71; O -2.74 -0.81 1.32; O -2.65 1.77 0.25; O -0.21 3.04 -1.18; Ga 0.01 -0.79 3.30", "imaginary_wavenumber_cm⁻¹": 126}, "end": {"hydrogen_is": "H on metal", "hydrogen": [{"nearest_O_Å": 2.3, "its_metals": "Ga at 1.70 Å (4 O), Ga at 1.80 Å (4 O)", "Bader_charge_e": -0.51}]}, "end_over_the_start_eV": {"r²SCAN": 0.18, "HSE06": 0.11, "DD-PBE0": 0.06, "HISS": 0.01, "HSE06, relaxed": 0.14}, "barrier_eV": {"r²SCAN": 0.91, "HSE06": 0.77, "DD-PBE0": 0.68, "HISS": 0.54, "HSE06, relaxed": 0.8}, "barrier's_range_across_methods": {"eV": 0.37, "percent_of_their_mean": 50}, "zero-point_change_eV": 0.04, "rates": {"100 °C": {"prefactor_THz": 4.8, "log10_of_the_rate_per_second": {"r²SCAN": 0.4, "HSE06": 2.3, "DD-PBE0": 3.4, "HISS": 5.4, "HSE06, relaxed": 1.8}, "range_in_decades": 5.0, "H's_rate_over_D's": 1.1}, "250 °C": {"prefactor_THz": 7.2, "log10_of_the_rate_per_second": {"r²SCAN": 4.1, "HSE06": 5.5, "DD-PBE0": 6.3, "HISS": 7.7, "HSE06, relaxed": 5.1}, "range_in_decades": 3.6, "H's_rate_over_D's": 1.0}, "400 °C": {"prefactor_THz": 8.7, "log10_of_the_rate_per_second": {"r²SCAN": 6.1, "HSE06": 7.2, "DD-PBE0": 7.8, "HISS": 8.9, "HSE06, relaxed": 6.9}, "range_in_decades": 2.8, "H's_rate_over_D's": 1.0}}}, {"hop": "from H on metal to a hydroxyl", "saddles_on_the_way": 1, "H_moves_Å": [3.0], "film's_change": {"furthest_move": "Ga by 0.70 Å", "move_over_0.5_Å": "1 Ga and 1 O", "bonds_broken": "2 Ga–O"}, "saddle": {"its_unstable_mode_moves_most": "H", "hydrogen": [{"nearest_O_Å": 1.407, "next_O_Å": 2.44, "between_those_O_Å": 2.68, "nearest_O's_metals": "Ga at 1.79 Å (5 O), Ga at 1.85 Å (6 O)", "its_metals": "Ga at 1.63 Å (3 O)", "Bader_charge_e": -0.04}], "atoms_within_3.5_Å_of_the_moving_H_xyz": "H 0.00 0.00 0.00; O 0.38 1.36 -0.03; Ga -1.30 -0.75 -0.65; Ga 0.24 -1.49 1.71; Ga 2.07 1.15 0.53; O 1.48 -0.10 1.94; O -2.18 0.90 -0.99; Ga -0.76 2.49 -0.95; O 2.52 0.28 -1.17; O -1.49 -0.96 2.22; O -1.17 -1.32 -2.49; O -2.55 -1.97 -0.06; O 0.52 -3.11 1.00; O 1.44 -2.45 -1.78; Ga 2.85 -1.45 -1.18; O -1.68 2.88 0.72; O 0.29 2.16 -2.64; Ga 2.06 1.84 -2.11", "imaginary_wavenumber_cm⁻¹": 1047}, "end": {"hydrogen_is": "a hydroxyl", "hydrogen": [{"nearest_O_Å": 0.966, "next_O_Å": 2.0, "between_those_O_Å": 2.5, "nearest_O's_metals": "Ga at 1.86 Å (5 O), Ga at 1.94 Å (6 O)", "Bader_charge_e": 0.6}], "trapped_electrons": {"of_the_highest_filled_level": "Ga with 3 O has 26% (and gains 0.75 e), Ga with 3 O has 18% (and gains 0.51 e)", "closest_of_those_metals": "Ga–Ga at 2.39 Å, against 3.07 in the perfect film"}}, "end_over_the_start_eV": {"r²SCAN": 0.19, "HSE06": 0.1, "DD-PBE0": 0.09, "HISS": 0.07, "HSE06, relaxed": 0.13}, "barrier_eV": {"r²SCAN": 1.09, "HSE06": 1.1, "DD-PBE0": 1.13, "HISS": 1.17, "HSE06, relaxed": 1.13}, "barrier's_range_across_methods": {"eV": 0.08, "percent_of_their_mean": 7}, "zero-point_change_eV": -0.08, "rates": {"100 °C": {"prefactor_THz": 990.0, "log10_of_the_rate_per_second": {"r²SCAN": 0.3, "HSE06": 0.2, "DD-PBE0": -0.2, "HISS": -0.8, "HSE06, relaxed": -0.3}, "range_in_decades": 1.1, "H's_rate_over_D's": 3.0}, "250 °C": {"prefactor_THz": 460.0, "log10_of_the_rate_per_second": {"r²SCAN": 4.1, "HSE06": 4.1, "DD-PBE0": 3.8, "HISS": 3.4, "HSE06, relaxed": 3.8}, "range_in_decades": 0.8, "H's_rate_over_D's": 2.0}, "400 °C": {"prefactor_THz": 340.0, "log10_of_the_rate_per_second": {"r²SCAN": 6.4, "HSE06": 6.3, "DD-PBE0": 6.1, "HISS": 5.8, "HSE06, relaxed": 6.1}, "range_in_decades": 0.6, "H's_rate_over_D's": 1.7}}}]}], "note_on_the_runs": "A run of rough relaxations has up to four, with the time of all and the steps of the longest.", "run_times": ["rough r²SCAN relaxations of a search, in our DFT code, 10 runs (181 atoms): 168 to 562 s each on 8 vCPUs (AMD EPYC).", "rough r²SCAN bands, with their saddles and descents, in our DFT code, 50 runs (181 atoms): 118 to 2,383 s each on 8 vCPUs (AMD EPYC, Intel Xeon).", "r²SCAN saddle search and single point, in our DFT code, 6 runs (181 atoms): 312 to 493 s each on 8 vCPUs (AMD EPYC).", "single points in HSE06, DD-PBE0, HISS, with the search for lower states, in our DFT code, 10 runs (181 atoms): 39 to 55 s each on one H200.", "HSE06 saddle search and single point, in our DFT code, 5 runs (181 atoms): 23 to 33 s each on one H200.", "r²SCAN relaxation and single point, in our DFT code, 5 runs (181 atoms): 166 to 406 s each on 8 vCPUs (AMD EPYC).", "HSE06 relaxation and single point, in our DFT code, 5 runs (181 atoms): 24 to 37 s each on one H200.", "the whole cell's rough r²SCAN force constants, by finite differences, in our DFT code, 7 runs (181 atoms): 195 to 238 s each on one H200.", "the whole cell's rough r²SCAN force constants, by finite differences, in our DFT code (181 atoms): 176 s on one H100.", "single points in r²SCAN, HSE06, DD-PBE0, HISS, with the search for lower states, in our DFT code, 2 runs (181 atoms): 48 to 60 s each on one H100."]}